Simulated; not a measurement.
{"formula": "KNaHgSe2", "space_group": "P2/c", "property": "Bader charges", "method": {"name": "r²SCAN+rVV10, with Bader's analysis of the density", "program": "our DFT code", "known_error": "In our tests on over 100 crystals, our DFT code's and VASP's mean charges of an element differed by 0.01 e in the median, and by about 0.3 e at most, in perchlorates, where our DFT code's match a calculation with all the electrons."}, "notes": ["A Bader charge is not an oxidation state: in a salt it's usually smaller, and in an alloy it also counts how the atoms share the space.", "Our own script averages the atoms' charges, and gives any maximum of the density on a bond between two like atoms of a non-metal or metalloid to those atoms.", "The values leave out spin–orbit coupling.", "The remaining notes are on the crystal's structure and ground state.", "The gap in r²SCAN+rVV10 is typically 20 to 30% too narrow, by our tests."], "values": {"mean_charges_e": {"K": 0.83, "Na": 0.83, "Hg": 0.16, "Se": -0.91}, "mean_basin_volumes_Å3": {"K": 23.6, "Na": 9.8, "Hg": 32.4, "Se": 44.1}}, "structure": {"cell": {"a": 7.539, "b": 5.762, "c": 7.329, "beta": 104.52}, "sites": [["K", "2e", 0, 0.2916, 0.25], ["Na", "2f", 0.5, 0.9968, 0.25], ["Hg", "2b", 0.5, 0.5, 0], ["Se", "4g", 0.2452, 0.2267, 0.9327]], "relaxed_in": "r²SCAN+rVV10", "starting_structure": "a calculated one from the Alexandria database"}, "ground_state": {"method": "r²SCAN+rVV10", "program": "our DFT code", "energy_above_hull_meV_per_atom": 15, "magnetic_order": "none"}, "run_times": {"this_property": ["Our DFT code, r²SCAN+rVV10 single point with Bader charges (10 atoms, 120 k-points): 43 s on 4 vCPUs (Intel Xeon)."]}}